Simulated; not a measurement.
{"formula": "Cu2Sb", "space_group": "P4/nmm", "property": "relaxed structure and ground state", "method": {"name": "OFR2", "program": "VASP 6.6.1", "in_general": "The crystal is relaxed with density functional theory in VASP, a plane-wave PAW code, using OFR2, a meta-GGA functional that takes the density's Laplacian in place of the orbitals' kinetic energy, with spin. DFT starts from a learned potential's guess (PET-MAD or PET-OMat) where that lies near the starting structure, and from the starting structure too where the guess goes far. A few collinear magnetic orders are tried wherever a moment survives, and the relaxation keeps the starting symmetry unless such an order lowers it. All this is at 0 K, for perfectly ordered crystals, without zero-point energy, spin–orbit coupling, a Hubbard U or long-range dispersion forces. VASP gives the energies, forces and stresses, and our own optimiser moves the atoms and the cell, with the stress corrected for the finite cutoff. In our tests 14 of 17 magnets with up to four atoms gave a result, for 4 to 38 core-hours each, and most larger ones hadn't after three hours on 16 CPUs.", "caveats": ["In our tests this functional took one or more elements, which it isn't run on, to energies that seem too low by over 0.1 eV per atom. A compound could do the same."]}, "structure": {"origin_choice": 2, "cell": {"a": 3.967, "c": 6.037}, "sites": [["Cu", "2a", 0.75, 0.25, 0], ["Cu", "2c", 0.25, 0.25, 0.2657], ["Sb", "2c", 0.25, 0.25, 0.6999]], "relaxed_in": "OFR2", "starting_structure": "a measured one from the Crystallography Open Database", "before_relaxation": {"space_group": "P4/nmm", "origin_choice": 2, "cell": {"a": 4.001, "c": 6.104}, "sites": [["Cu", "2a", 0.75, 0.25, 0], ["Cu", "2c", 0.25, 0.25, 0.27], ["Sb", "2c", 0.25, 0.25, 0.7]]}}, "values": {"volume_Å3_per_atom": 15.83, "density_g_per_cm3": 8.7, "formation_energy_eV_per_atom": 0.025, "band_gap_eV": 0.0, "magnetic_order": "none"}, "measured": ["Measured at an unlisted temperature: a = 4.001 Å and c = 6.104 Å (Zeitschrift für Kristallographie 171, 23, 1985; COD 9008317). The relaxed volume is 2.8% smaller. In the measured cell, the relaxed fractional coordinates put every atom within 0.03 Å of its measured place."], "notes_on_the_results": {"notes": ["Relaxed Cu₂Sb: space group P4/nmm, 6 atoms in the primitive cell, 15.83 Å³ per atom, 8.70 g/cm³", "Neighbours: Cu1 has 8 Cu (4 at 2.55 and 4 at 2.80 Å) and 4 Sb at 2.69 Å [cuboctahedron]. Cu2 has 4 Cu at 2.55 Å and 5 Sb (1 at 2.62 and 4 at 2.81 Å). Sb has 9 Cu (1 at 2.62, 4 at 2.69 and 4 at 2.81 Å). The shortest Sb–Sb distance is 3.70 Å.", "Formation energy: 0.025 eV per atom, from fcc Cu (space group Fm-3m) and rhombohedral Sb (space group R-3m).", "Magnetism: no moments. No lower state came from starting with parallel spins.", "Band gap (OFR2): none, so it is a metal. The density of states at the Fermi level, averaged over about 0.1 eV, is 0.28 per eV per atom."]}, "run_times": {"this_calculation": ["VASP, OFR2 single point, 4 runs (6 atoms): from 81 s (75 k-points, spin-polarised, light settings) to 2.6 min (490 k-points) on 4 vCPUs, summing to 8.2 min.", "The learned potential PET-OMat, finite-difference Hessian to precondition DFT's relaxation, 2 runs (6 atoms): 12 s each on 4 vCPUs (AMD EPYC).", "VASP, OFR2 relaxation, 2 runs (6 atoms, 3 steps): 2.0 min (192 k-points) and 3.0 min (490 k-points) on 16 vCPUs (AMD EPYC).", "VASP, OFR2 single point with band energies (6 atoms, 490 k-points, bands at 144 k-points): 2.2 min on 16 vCPUs (AMD EPYC).", "Together these used 2.5 vCPU-hours."]}}